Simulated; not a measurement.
{"material": "amorphous Si₄₀C₃₅N₂₅ at 2.346 g/cm³", "family": "covalent amorphous films", "design": {"base": "Si", "second": "N", "second_percent": 25, "third": "C", "third_percent": 35, "fourth": null, "fourth_percent": 0, "packing": 82}, "nominal_atomic_percent": {"C": 35.0, "N": 25.0, "Si": 40.0}, "method": "One cell of this glass, which learned potentials quenched from the melt and DFT then relaxed. One cell's values scatter about the glass's. Springs hindered gas molecules from forming while it was hot, and where there is Si they also hinder any O from bonding to C or H. The density is an input. So fast a quench leaves far more dangling bonds than a real film has, and the composition may really crystallise or unmix. VASP then calculated the cells in r²SCAN+rVV10 at one k-point, without spin. A cell counts as relaxed if no force is over 0.15 eV/Å. A learned potential proposes how the ions follow a strain or a field, and directions in which it slides are pinned. That can leave one cell's modulus a fifth too high. The moduli are Voigt's averages, an upper bound. Neighbours are counted within 0.4 Å of the sum of their covalent radii but not across four-membered rings, and their means are over the atoms other than hydrogen. The mean bond length averages each kind of bond's median, and leaves out bonds to hydrogen. The formation energy is from the elements' crystals and molecules, whose runs had their own cutoff and k-meshes, with no correction. The electrons' responses are plain r²SCAN's. The spectrum is of independent electrons on a finer mesh, with the empty bands raised by HSE06's shift. The index is at 633 nm, from ε∞ in a finite field, with that spectrum's dispersion. A defect's absorption can pull a cell's index below √ε∞.", "check_against_measurements": {"summary": "Against measurements on deposited films, at their measured densities, this method's mean error, and its root-mean-square error in a change, were: Young's modulus 15% high and 31% (9 cases, and 4 with no value); index 31% high and 76% (10 cases, and 7 with no value); dielectric constant κ 4% low and 23% (13 cases, and 1 with no value). Over amorphous materials of all sorts, they were 1% high and 2% for 50 bond lengths, and 1% high and 13% for 53 coordination numbers. The index did no better than predicting no change. No formation energy or thermal conductivity was compared.", "properties": {"Young's modulus": {"bar": "missed, with an error in a change of 31%, against a bar of 22% and 143% for predicting no change", "least_change_taken_as_resolved": "37%"}, "dielectric constant κ": {"bar": "missed, with an error in a change of 23%, against a bar of 15% and 40% for predicting no change", "least_change_taken_as_resolved": "27%"}, "mean bond length": {"bar": "missed, with an error in a change of 2.7% among films, against a bar of 2% and 22% for predicting no change", "least_change_taken_as_resolved": "4%"}, "mean coordination number": {"bar": "missed, with an error in a change of 13% (15% among films), against a bar of 10% and 69% for predicting no change", "least_change_taken_as_resolved": "17%"}}, "failed": {"refractive index": "an error in a change of 76%, against a bar of 3.5% and 18% for predicting no change"}}, "atoms_in_the_cell": {"C": 36, "N": 26, "Si": 41}, "density_g_per_cm3": 2.346, "youngs_modulus_gpa": 172.829, "mean_coordination": 3.398, "mean_bond_length_angstrom": 1.819, "formation_energy_ev_per_atom": -0.095, "pressure_gpa": -9.929, "bulk_modulus_gpa": 90.51, "shear_modulus_gpa": 73.124, "hse06_gap_between_levels_at_gamma_ev": 0.482, "failures": ["It gave no response to a field. Its gap in r²SCAN is under 0.25 eV, which is too narrow for a finite field."], "structure_from_the_learned_potential": {"cubic_cell_side_angstrom": 11.13, "positions_angstrom": {"C": [[0.29, 2.592, 1.235], [5.91, 2.093, 6.896], [10.726, 5.572, 0.442], [10.292, 3.607, 6.443], [0.014, 6.682, 10.692], [4.515, 5.298, 2.943], [9.109, 8.889, 8.658], [0.171, 0.61, 9.953], [9.14, 7.41, 8.212], [1.456, 11.12, 1.86], [6.725, 1.314, 6.412], [8.814, 1.097, 4.093], [9.831, 4.898, 6.456], [3.828, 0.043, 9.193], [1.477, 8.469, 5.168], [2.142, 9.941, 1.931], [9.715, 0.613, 9.24], [8.071, 6.631, 8.911], [9.154, 2.279, 3.352], [2.254, 9.52, 5.358], [8.52, 9.207, 9.867], [8.838, 6.774, 2.126], [3.041, 10.122, 9.066], [1.045, 2.091, 4.305], [0.751, 7.85, 10.963], [1.839, 2.076, 7.6], [7.118, 3.004, 9.424], [4.48, 1.176, 9.289], [8.673, 8.037, 1.631], [0.485, 0.926, 5.205], [7.988, 6.403, 10.312], [2.992, 10.491, 5.828], [10.483, 3.357, 9.408], [1.83, 4.654, 6.041], [9.058, 2.726, 6.742], [5.089, 5.533, 0.021]], "N": [[4.397, 4.058, 8.582], [7.402, 10.389, 2.379], [2.142, 4.851, 1.413], [8.112, 4.627, 4.202], [0.435, 7.089, 7.433], [9.281, 10.783, 6.256], [2.248, 5.735, 6.153], [10.79, 4.736, 3.153], [4.915, 0.092, 1.682], [10.106, 6.998, 4.812], [4.993, 5.022, 3.961], [6.375, 2.138, 2.908], [3.273, 2.347, 1.941], [0.561, 10.376, 7.61], [0.869, 7.29, 2.573], [0.684, 8.655, 9.785], [6.032, 8.683, 0.344], [6.746, 4.77, 6.939], [4.034, 7.325, 9.494], [7.739, 4.215, 1.267], [6.998, 0.251, 10.885], [9.677, 10.859, 0.935], [3.416, 7.396, 1.144], [5.52, 2.622, 0.358], [10.237, 9.63, 3.601], [2.211, 2.88, 10.226]], "Si": [[1.846, 8.176, 1.371], [2.129, 3.142, 0.862], [10.124, 6.671, 6.569], [6.446, 4.051, 0.047], [10.905, 7.363, 8.989], [9.02, 2.503, 8.758], [0.63, 5.629, 2.006], [1.536, 0.376, 6.646], [8.139, 4.292, 6.008], [10.878, 2.954, 3.075], [7.019, 0.556, 3.497], [0.963, 2.924, 6.057], [5.301, 8.271, 6.618], [6.101, 1.595, 10.209], [9.087, 9.785, 2.233], [6.506, 6.293, 7.814], [4.974, 1.877, 1.784], [0.812, 2.249, 9.265], [0.065, 8.125, 3.973], [4.765, 10.094, 5.031], [7.71, 3.382, 2.879], [6.0, 3.561, 7.962], [9.423, 5.757, 3.713], [3.623, 8.478, 8.232], [4.756, 5.686, 9.291], [1.921, 7.479, 6.697], [3.676, 5.669, 1.328], [4.747, 7.51, 11.115], [9.94, 10.454, 7.811], [8.486, 1.171, 5.975], [1.168, 10.229, 9.238], [7.711, 8.075, 11.066], [8.722, 5.602, 0.695], [8.686, 10.902, 10.55], [3.755, 10.55, 2.893], [0.042, 0.665, 0.736], [3.343, 2.67, 8.874], [6.262, 10.353, 1.011], [2.353, 1.297, 3.065], [10.178, 11.012, 4.725], [10.727, 3.812, 11.054]]}}, "structure_relaxed_by_dft": {"cubic_cell_side_angstrom": 11.13, "positions_angstrom": {"C": [[0.272, 2.595, 1.228], [5.92, 2.056, 6.9], [10.706, 5.568, 0.449], [10.271, 3.594, 6.459], [11.114, 6.68, 10.695], [4.478, 5.288, 2.929], [9.107, 8.882, 8.669], [0.173, 0.602, 9.956], [9.105, 7.404, 8.212], [1.447, 0.005, 1.853], [6.69, 1.261, 6.353], [8.812, 1.112, 4.086], [9.818, 4.897, 6.462], [3.857, 0.039, 9.177], [1.499, 8.479, 5.18], [2.157, 9.962, 1.933], [9.738, 0.613, 9.245], [8.048, 6.58, 8.875], [9.143, 2.277, 3.353], [2.313, 9.507, 5.346], [8.513, 9.201, 9.871], [8.81, 6.768, 2.125], [3.075, 10.11, 9.054], [1.082, 2.102, 4.266], [0.739, 7.837, 10.966], [1.86, 2.075, 7.617], [7.121, 2.997, 9.418], [4.5, 1.173, 9.291], [8.68, 8.05, 1.629], [0.48, 0.99, 5.27], [7.914, 6.347, 10.32], [3.053, 10.493, 5.804], [10.485, 3.371, 9.398], [1.813, 4.653, 6.066], [9.024, 2.722, 6.762], [5.056, 5.524, 0.016]], "N": [[4.403, 4.051, 8.571], [7.402, 10.396, 2.4], [2.118, 4.859, 1.398], [8.14, 4.588, 4.21], [0.394, 7.133, 7.44], [9.287, 10.788, 6.272], [2.208, 5.747, 6.19], [10.784, 4.738, 3.157], [4.926, 0.1, 1.674], [10.116, 7.006, 4.806], [4.965, 4.95, 3.93], [6.36, 2.139, 2.925], [3.271, 2.354, 1.934], [0.591, 10.372, 7.63], [0.868, 7.296, 2.579], [0.693, 8.644, 9.791], [6.04, 8.678, 0.35], [6.716, 4.755, 6.91], [4.034, 7.329, 9.481], [7.766, 4.175, 1.263], [7.01, 0.251, 10.894], [9.666, 10.872, 0.942], [3.409, 7.402, 1.135], [5.534, 2.656, 0.368], [10.252, 9.669, 3.613], [2.226, 2.863, 10.227]], "Si": [[1.842, 8.183, 1.37], [2.128, 3.15, 0.855], [10.104, 6.679, 6.558], [6.479, 4.098, 0.008], [10.867, 7.375, 9.002], [9.005, 2.513, 8.778], [0.611, 5.632, 1.998], [1.576, 0.367, 6.66], [8.126, 4.281, 6.018], [10.92, 2.968, 3.069], [6.934, 0.534, 3.537], [0.901, 2.834, 6.076], [5.354, 8.189, 6.581], [6.106, 1.608, 10.243], [9.083, 9.789, 2.242], [6.502, 6.29, 7.772], [4.976, 1.896, 1.778], [0.815, 2.233, 9.261], [0.078, 8.138, 3.969], [4.879, 10.131, 5.002], [7.678, 3.383, 2.867], [6.004, 3.544, 7.956], [9.424, 5.774, 3.696], [3.648, 8.46, 8.18], [4.747, 5.682, 9.287], [1.901, 7.498, 6.736], [3.656, 5.673, 1.301], [4.743, 7.521, 11.112], [9.962, 10.443, 7.83], [8.461, 1.149, 5.997], [1.192, 10.215, 9.275], [7.719, 8.047, 11.071], [8.683, 5.612, 0.689], [8.69, 10.906, 10.548], [3.779, 10.551, 2.885], [0.032, 0.668, 0.732], [3.337, 2.66, 8.851], [6.273, 10.347, 1.018], [2.351, 1.298, 3.036], [10.205, 11.034, 4.757], [10.721, 3.819, 11.051]]}}, "run_times": ["melt and quenches on learned NEPs in LAMMPS, and an anneal on PET-MAD-S 1.6, 6 runs (97 to 103 atoms): 5,071 to 5,693 s each on 4 vCPUs (AMD EPYC).", "r²SCAN+rVV10 relaxation in VASP, 6 runs (97 to 103 atoms): 630 to 1,581 s each on 16 vCPUs (AMD EPYC).", "r²SCAN response to a field in VASP, 3 runs (97 to 103 atoms): 2,438 to 4,486 s each on 16 vCPUs (AMD EPYC).", "r²SCAN response to a field in VASP (again, by damped steps, as the Born charges had missed their sum rule), with no result: 7,417 s on 16 vCPUs (Intel Xeon).", "r²SCAN+rVV10 elastic constants in VASP, 6 runs (97 to 103 atoms): 943 to 1,390 s each on 16 vCPUs (AMD EPYC).", "HSE06 levels in VASP, 4 runs (97 to 103 atoms): 93 to 920 s each on 16 vCPUs (AMD EPYC).", "r²SCAN optical spectrum in VASP, 4 runs (97 to 103 atoms): 449 to 536 s each on 16 vCPUs (AMD EPYC, Intel Xeon).", "r²SCAN response to a field in VASP, with no result: 72 s on 16 vCPUs (AMD EPYC).", "r²SCAN response to a field in VASP (again, by damped steps, as the Born charges had missed their sum rule) (97 atoms): 8,707 s on 16 vCPUs (AMD EPYC).", "r²SCAN+rVV10 force constants in VASP, with no result: 387 s on 16 vCPUs (AMD EPYC).", "r²SCAN+rVV10 force constants in VASP (103 atoms): 1,089 s on 16 vCPUs (AMD EPYC)."]}